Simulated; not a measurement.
{"formula": "LaMnOTe2", "space_group": "C2/m", "property": "lattice thermal conductivity", "of": {"temperature_K": 600}, "method": {"name": "the phonons' Boltzmann equation with three-phonon, four-phonon and isotope scattering but none by electrons or spins, and wave-like tunnelling between branches, on forces from r²SCAN", "program": "The DFT code, phono3py 4.13 and FourPhonon 1.3, with our own scripts for the force constants", "known_error": "In our tests near 300 K, some in PBEsol, crystals that were too anharmonic for this method or had imaginary modes came out at 0.3 to 4 times the measured value."}, "notes": ["The crystal is taken as perfectly ordered, and any mixing of its elements on one kind of site, as in a solid solution, would usually lower the conductivity, and greatly if their masses differ widely.", "An element's sites are numbered in the order in which the structure lists them.", "The supercells' electrons are smeared by 0.2 eV, which weakens any anomaly that comes from the Fermi surface.", "Wavevectors q are in the reciprocal axes of the conventional cell.", "The values leave out spin–orbit coupling.", "The remaining notes are on the crystal's structure and ground state.", "r²SCAN can give a metal moments that are too large, or that the real one lacks, and can choose the wrong order."], "caution": "Some of these results are doubtful; see the notes after them.", "structure": {"cell": {"a": 12.344, "b": 4.124, "c": 9.196, "beta": 90.41}, "sites": [["La", "4i", 0.2253, 0, 0.333], ["Mn", "2a", 0, 0, 0], ["Mn", "2d", 0, 0.5, 0.5], ["O", "4i", 0.3259, 0, 0.5553], ["Te", "4i", 0.0472, 0, 0.7027], ["Te", "4i", 0.3547, 0, 0.9682]], "relaxed_in": "r²SCAN", "starting_structure": "a guess, made by putting other elements into another crystal's structure, and relaxing or resizing it with learned potentials"}, "values": {"conductivity_W_per_m_K": null}, "ground_state": {"method": "r²SCAN", "program": "dft", "energy_above_hull_meV_per_atom": 61, "magnetic_order": "ferromagnetic"}, "notes_on_the_results": {"notes": ["The conductivity isn't settled, since at 600 K the calculated widths of its phonons are on average 10.3% of their frequencies, and we trust this perturbation theory only up to 8%. Without four-phonon scattering, whose calculated rates are unsure once they are so high, the mean width would be 6.6%. The fitted force constants give no imaginary phonon.", "The solution itself came to 1.04 W/(m K), as a mean over directions. That and the figures below may be far off, and count as no values. In our tests, crystals that were too anharmonic mostly came out at 0.4 to 0.9 times their measured conductivities, but CuI at 4 times. The force constants were fitted to the forces in 142 randomly displaced supercells, without the long-range forces of Born charges, which need a gap.", "By direction, the solution came to 0.79 W/(m K) along a, 1.69 along b and 0.63 along c, and its principal values are 0.60, 0.82 and 1.69. The lowest lies 21° from c.", "The forces are those of the ferromagnetic state that was calculated, at 0 K. Heat that the spins carry is left out, and so is their scattering of phonons. That scattering would lower the lattice's part, above all where the spins are disordered. In r²SCAN the crystal has no gap, or one of under 0.1 eV. Heat that electrons carry, which is most of a good metal's, is left out, and so is their scattering of phonons. In our test, InAs, InSb and black phosphorus, whose calculated gaps are under 0.1 eV, came within 13% of their measured conductivities. Cu, TiC and θ-TaN came within 15% of the lattice's part in published calculations that have that scattering, but W was 4 times as high. Al was about 2 to 3.5 times as high as published even without it. TiN, HfN, TaC and NbC, which were checked for their high values, were 4 to 9 times as high as published lattice parts.", "The heat capacity is 1.74 MJ/(m³ K). In displacements as large as classical thermal motion's, the cubic forces are 27% of the harmonic ones. The strongest bonds set that figure, which says little of a loosely held atom. Over all the modes, most of which carry little heat, the phonons' widths are on average 10.3% of their frequencies, and would be 6.6% without four-phonon scattering. Four-phonon collisions make 19% of the scattering of those that carry the heat.", "Half of the heat is carried by phonons below 50 cm⁻¹, and nine tenths below 90, in a spectrum that reaches 428 and whose widest gap runs from 208 to 256. Half is carried by free paths of over 7.2 nm, in modes that hold 2.2% of the heat capacity. Half is carried by phonons that are faster than 1.8 km/s, and half by those that live longer than 4.1 ps. These medians follow whichever modes still carry the heat, so more scattering can raise them. Those figures are of the mean over directions. In the worst one, half of the heat is carried by modes that hold 0.85% of the heat capacity, and the carriers' velocities have a median component that way of 1.1 km/s, and their lifetimes a median of 4.7 ps. In the best, those are 1.5%, 1.6 km/s and 3.9 ps.", "By frequency, in steps of 20 cm⁻¹ from zero, the shares of the heat are 13, 25, 28, 18, 8, 2 and 1%, with 4% above 140. By branch, counted from the lowest at each wavevector, the first 6 carry 18, 26, 21, 8, 6 and 4%, and the other 24 together 17%.", "These are the 8 modes with the largest shares of the heat on this mesh of 910 wavevectors, each with its number of equivalent wavevectors, its frequency, speed and lifetime, and their joint share: branch 3 at q = (0, 1/13, 0), ×2, 26 cm⁻¹, 4.0 km/s, 21 ps, 3.4%; branch 3 at q = (0, 1/13, 1/7), ×4, 32 cm⁻¹, 3.8 km/s, 9.9 ps, 2.2%; branch 2 at q = (0, 1/13, 1/7), ×4, 18 cm⁻¹, 2.4 km/s, 17 ps, 1.4%; branch 2 at q = (1/5, 0, 0), ×2, 14 cm⁻¹, 2.5 km/s, 24 ps, 1.2%; branch 3 at q = (0, 0, 1/7), ×2, 18 cm⁻¹, 3.4 km/s, 13 ps, 1.1%; branch 2 at q = (0, 1/13, 0), ×2, 16 cm⁻¹, 2.5 km/s, 16 ps, 1.0%; branch 2 at q = (1/5, 1/13, 0), ×4, 17 cm⁻¹, 2.1 km/s, 14 ps, 1.0%; branch 3 at q = (1/5, 1/13, 0), ×4, 33 cm⁻¹, 3.7 km/s, 4.4 ps, 0.9%. The modes nearest Γ also stand for the longer waves that the mesh misses, so their shares, and those of the lowest frequencies, depend on the mesh. The four-phonon rates are sampled at random, so the lifetime and share of a mode that is scattered mostly that way can be far off.", "It would be 24% higher without four-phonon scattering, the same with one isotope of each element, and 2% lower by relaxation times, which treat every collision as resisting the flow. Tunnelling between modes gives 18% of it, or 0.19 W/(m K), which is left out of the shares of the heat above. Our own correction for the longest sound waves, which phono3py's mesh samples poorly, gives 7% of the conductivity. In grains of 100 nm, whose walls scatter every phonon, it is 0.94 W/(m K), or 90% as much. That includes 0.19 W/(m K) of tunnelling, which was calculated again with the walls' scattering added to the modes' widths. Of the heat in those grains, tunnelling aside, half is carried below 52 cm⁻¹ and nine tenths below 94, and the lowest three branches carry 61%. With tunnelling, the conductivity within such a grain is 0.73 W/(m K) along a, 1.52 along b and 0.57 along c. Tunnelling isn't calculated again for the mean values without four-phonon scattering and with one isotope of each element, but is held at 0.19 W/(m K).", "By the fitted force constants, the lowest optical mode at Γ is 51 cm⁻¹, moving the atoms mostly along a, with 68% of its kinetic energy on Te (56% on Te2 and 11% on Te1), 18% on La and 13% on Mn; and the lowest mode of the waves that double the cell, at q = (0, 0, 1/2), is 25 cm⁻¹, moving the atoms mostly along a, with 45% of its kinetic energy on La and 41% on Te (37% on Te1). Under 40 cm⁻¹ the fit can be off by tens of cm⁻¹, and can hide a weak instability. A mode can be low because its atoms are heavy, so these shares needn't show which atom is held most loosely.", "At 600 K its phonons are strongly damped. Heat then also shifts their frequencies, which is left out, and can change the value by a third or more.", "A separate calculation of its harmonic spectrum, by frozen waves, found no imaginary mode at its own wavevectors."]}, "run_times": {"this_property": ["Drawing of randomly displaced supercells: 1 s on 4 vCPUs (AMD EPYC).", "r²SCAN single point, 146 runs (spin-polarised): from 25 s (30 atoms, 24 k-points) to 3.5 min (50 atoms, 48 k-points) on 16 vCPUs (AMD EPYC), summing to 2.6 h.", "phono3py and FourPhonon, phonon Boltzmann transport with three-phonon scattering and randomly sampled four-phonon processes, after a fit of force constants to given forces (10 atoms, 910 three-phonon q-points): 5.0 min on 16 vCPUs (AMD EPYC).", "Together these used 42 vCPU-hours."]}}